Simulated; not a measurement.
{"title": "The binding of Cu–O pairs in fcc-Co", "host": {"structure": "face-centred cubic", "space_group": "Fm-3m (225)", "sites_in_the_supercell": 108, "its_shortest_side_Å": 10.5}, "method": "Plane-wave PAW DFT in VASP 6.6.1, at 0 K and with no zero-point energy, in one periodic supercell of the ideal crystal. The learned potential PET-MAD proposed starts, and r²SCAN relaxed them. PBEsol and RPBE are single points on those structures, scaled to each one's own volume, and might themselves prefer others. All three share r²SCAN's corrections for a denser k-mesh and for elastic images. Relaxations were at a fixed lattice, at 420 eV on a 2×2×2 shifted mesh. The pairs' began shaken, and any symmetry that they nearly ended with was then made exact. The guests' values are from final single points at 500 eV, on a 4×4×4 shifted mesh, with Gaussian smearing of 0.2 eV extrapolated to none. The denser mesh is 6×6×6 shifted, with r²SCAN's density held, so VASP warns of its stress and forces, which aren't used. The potential relaxed 33 placings of the pair, and r²SCAN 4 of those: the nearest few, and the potential's lowest. So a lower form, or a bound one further apart, can have been missed. Of the forms that the potential's lowest led to, 1 lay over 0.12 eV above r²SCAN's lowest at the relaxations' settings, and went no further. Sites are compared without the correction for images, with a replaced atom going to the bulk. The host is ferromagnetic, and a negative moment is opposed to it.", "definitions": "A binding energy is the total energy of the two lone guests' cells, less that of the pair's cell and the perfect one, so it's positive where they attract. It's corrected for each cell's elastic energy with its periodic images, by point dipoles in an anisotropic continuum, from r²SCAN's stresses and stiffness in all three methods. Each guest is on the site that r²SCAN found lowest for it alone, of those listed as tried, and may shift in a pair. Only the lowest place of each sort is given, and another, such as a second kind of void, can lie within 0.03 eV. The host lacks only the atoms that the guests replace. No further vacancy, antisite or third guest takes part, and nothing precipitates, though any of those may lie far lower. Spins are collinear, with no spin–orbit coupling. A relaxation volume is that by which the free crystal would swell, and a moment is that in the atom's own sphere. A guest's neighbours are the host's atoms up to 0.35 Å beyond its nearest. A lone guest's offset of under 0.1 Å from its site may only be left from a shaken start.", "lab_check": "Pairs of a substitutional and an interstitial guest missed our mark against measurements. For O with Ti, V and Ta in Nb, r²SCAN binds too weakly by 0.19, 0.14 and 0.24 eV (27, 25 and 80%), so its mean error is 37% of their mean binding, where the mark was 30%. The signs and the order are right. Those measurements (Lauf and Altstetter, Acta Metall. 27, 1979) rest on a model of trapping in alloys of a few per cent. No other host, and no interstitial but O, was checked.", "known_errors": "The cell's size is probably the largest error. Going from 108 to 256 atoms moved r²SCAN's binding energy of the closest pair by 0.004 eV (2%) for Al–Al in Cu and 0.005 (10%) for Cu–Cu in Al, but by 0.08 (48%) for Ti–O in Al, whose greatest fell by 0.06 (60%). So one of under about 0.1 eV may be the cell's, even where the methods agree. Relaxing at the coarser settings can leave 0.02 eV, which is 20% of a weak binding of 0.1 eV. In five cases, denser meshes moved r²SCAN's by up to 0.024 eV (at most 14% of a case's largest), and the other two methods', with the shared correction, by up to 0.04 (at most 42%). In two, a higher cutoff with harder datasets moved them by up to 0.008 eV (5%). Those tests moved a lone guest's relaxation volume by up to 1.3 Å³ (20%). A harder search with the same potential, from another seed, found no lower pair in 6 of 6 cases. All these tests were in Al or Cu, but for one of the self-consistent mesh in Mo. Halving the smearing moves a binding energy by 0.005 eV on average (5% of a weak one), and by up to 0.025. No second code has repeated these values.", "host's_volume_per_atom_Å³": {"r²SCAN": 10.84, "PBEsol": 10.37, "RPBE": 11.2}, "lone_guests_in_r²SCAN": {"Cu": {"site": "in place of Co", "neighbours_Å": "12 Co at 2.50", "off_its_site_Å": 0.0, "Bader_charge": -0.15, "moment_μB": 0.03, "relaxation_volume_Å³": 0.2, "principal_elastic_dipoles_eV": [0.3, 0.3, 0.3]}, "O": {"site": "between the sites", "other_sites_tried_eV_above_it": {"off-centre in a vacancy of Co": 0.71}, "neighbours_Å": "6 Co at 1.93", "Bader_charge": -1.16, "moment_μB": 0.17, "relaxation_volume_Å³": 9.8, "principal_elastic_dipoles_eV": [12.8, 12.8, 12.8]}}, "pairs": [{"distance_Å": 2.0, "binding_energy_eV": {"r²SCAN": -0.016, "PBEsol": -0.158, "RPBE": -0.096}, "of_which_the_corrections_eV": {"for_images": 0.002, "to_the_densest_mesh": 0.002}, "r²SCAN": {"shared_neighbours": 4, "change_in_relaxation_volume_Å³": 0.2, "host's_largest_move_Å": 0.2, "Cu": {"neighbours_Å": "4 Co at 2.42, 4 Co at 2.54, 4 Co at 2.72", "off_its_site_Å": 0.17, "Bader_charge": 0.04, "moment_μB": 0.03}, "O": {"neighbours_Å": "1 Co at 1.88, 4 Co at 1.92", "Bader_charge": -1.16, "moment_μB": 0.15}}}, {"distance_Å": 3.05, "binding_energy_eV": {"r²SCAN": 0.051, "PBEsol": 0.066, "RPBE": 0.072}, "of_which_the_corrections_eV": {"for_images": 0.001, "to_the_densest_mesh": 0.001}, "r²SCAN": {"shared_neighbours": 3, "change_in_relaxation_volume_Å³": 0.0, "host's_largest_move_Å": 0.18, "Cu": {"neighbours_Å": "3 Co at 2.49, 6 Co at 2.51, 3 Co at 2.54", "off_its_site_Å": 0.02, "Bader_charge": -0.15, "moment_μB": 0.03}, "O": {"neighbours_Å": "3 Co at 1.92, 3 Co at 1.93", "Bader_charge": -1.17, "moment_μB": 0.18}}}, {"distance_Å": 3.95, "binding_energy_eV": {"r²SCAN": -0.005, "PBEsol": -0.035, "RPBE": -0.027}, "of_which_the_corrections_eV": {"for_images": 0.002, "to_the_densest_mesh": 0.001}, "r²SCAN": {"shared_neighbours": 1, "change_in_relaxation_volume_Å³": 0.2, "host's_largest_move_Å": 0.17, "Cu": {"neighbours_Å": "1 Co at 2.42, 1 Co at 2.47, 2 Co at 2.49, 4 Co at 2.50, 2 Co at 2.52, 2 Co at 2.54", "off_its_site_Å": 0.03, "Bader_charge": -0.15, "moment_μB": 0.03}, "O": {"neighbours_Å": "2 Co at 1.92, 4 Co at 1.93", "Bader_charge": -1.16, "moment_μB": 0.18}}}], "greatest_binding_energy_of_these_eV": {"r²SCAN": 0.051, "PBEsol": 0.066, "RPBE": 0.072}, "the_methods'_agreement": {"the_closest_form": "is within 0.02 eV of no binding in r²SCAN; repels in PBEsol and RPBE", "each_method's_lowest_form": "attracts in r²SCAN, PBEsol and RPBE", "methods_that_prefer_another_form_than_r²SCAN's_by_over_0.02_eV": "none"}, "pairing_constant": {"about": "The number of pairs over the product of the lone guests' numbers, all three counted per host atom, in a dilute solution at equilibrium. It's summed over the listed forms that bind, each by its number of orientations, and has no vibrational or magnetic entropy, so it's good only to an order of magnitude at best. It's less sure where a lone guest rattles on its site, as F does in Cu, whose 24 orientations could as well count as one. The guests may not move fast enough to reach it.", "log10_at_100_°C": {"r²SCAN": 1.6, "PBEsol": 1.8, "RPBE": 1.9}, "log10_at_400_°C": {"r²SCAN": 1.3, "PBEsol": 1.4, "RPBE": 1.4}}, "atoms_near_r²SCAN's_lowest_pair_Å": "Cu 0.00 0.00 0.00; O 1.76 1.76 1.76; Co -0.16 1.79 1.79; Co 1.79 1.79 -0.16; Co 1.79 -0.16 1.79; Co 3.69 1.77 1.77; Co 1.77 3.69 1.77; Co 1.77 1.77 3.69; Co -1.76 -1.76 0.01; Co -1.76 0.01 -1.76; Co 0.01 -1.76 -1.76; Co -1.77 1.78 -0.01; Co -1.77 -0.01 1.78; Co -0.01 -1.77 1.78; Co -0.01 1.78 -1.77; Co 1.78 -1.77 -0.01; Co 1.78 -0.01 -1.77; Co -0.01 3.54 -0.01; Co -0.01 -0.01 3.54; Co 3.54 -0.01 -0.01; Co -0.01 3.55 3.55; Co 3.55 3.55 -0.01; Co 3.55 -0.01 3.55; Co 3.55 3.55 3.55", "doubts": ["r²SCAN overstates cobalt's moment, which may shift these energies. In this host it often binds close pairs with C or N far more strongly than the other two methods, by enough to change the sign."], "run_times": ["a reference's energy against its size, by r²SCAN in VASP (1 atoms): 170 s on 32 vCPUs (AMD EPYC).", "a reference's energy against its size, by PBEsol in VASP (1 atoms): 71 s on 32 vCPUs (AMD EPYC).", "a reference's energy against its size, by RPBE in VASP (1 atoms): 87 s on 32 vCPUs (AMD EPYC).", "a relaxation by r²SCAN at the quick settings, in VASP, 11 runs (108 to 109 atoms): 1,500 to 5,912 s each on 32 vCPUs (AMD EPYC, Intel Xeon).", "the strained host, for its stiffness, by r²SCAN in VASP, 6 runs (1 atoms): 1,172 to 3,256 s each on 32 vCPUs (AMD EPYC).", "tests of the perfect cell for a distortion and a moment, by r²SCAN in VASP (108 atoms): 7,159 s on 32 vCPUs (AMD EPYC).", "a single point by r²SCAN at the final settings, and on a denser mesh with its density held, in VASP, 7 runs (108 to 109 atoms): 2,373 to 25,997 s each on 32 vCPUs (AMD EPYC, Intel Xeon).", "a search with the learned potential PET-MAD, 6 runs: 27 to 106 s each on 8 vCPUs (AMD EPYC, Intel Xeon).", "a single point by PBEsol at the final settings, in VASP, 6 runs (108 to 109 atoms): 699 to 3,621 s each on 32 vCPUs (AMD EPYC, Intel Xeon).", "a single point by RPBE at the final settings, in VASP, 6 runs (108 to 109 atoms): 749 to 5,803 s each on 32 vCPUs (AMD EPYC, Intel Xeon)."]}